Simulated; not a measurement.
{"formula": "CaLaAgF6", "space_group": "P3", "property": "Seebeck coefficient against doping and temperature", "of": {"carriers": "electrons"}, "method": {"name": "Boltzmann equation at a constant relaxation time, on r²SCAN's bands with spin–orbit coupling", "program": "The DFT code and BoltzTraP2 26.3.1", "known_error": "In our only tests with gaps over 1 eV in r²SCAN, on three oxides and TiCoSb, whose gaps reach 2.2 eV, it fell short of all 14 measured coefficients, typically by a third."}, "notes": ["BoltzTraP2 interpolated the bands from 89 k-points that symmetry leaves distinct, and misses further points near the edges by about 1 meV.", "Each mass is that of one parabolic band with as many electrons and the same conductivity or Seebeck coefficient.", "The values without an axis are for grains of all orientations side by side.", "While one sign of carrier conducts, the coefficient depends on how the relaxation time changes with energy, and not on its length. The second set of values has scattering in proportion to the density of states, which in doped crystals missed measurements by more, nearly always falling short, and sometimes had the wrong sign.", "The highest power factor is sought among the dopings of 10¹⁷ to 10²¹ per cm³ that give the coefficient the carriers' own sign, and leave the Fermi level within 0.5 eV of the gap.", "Doping only moves the Fermi level in the static crystal's bands, which is crude at 10²¹ per cm³. Phonon drag and polarons are left out, and whether the crystal can be so doped or so heated isn't calculated.", "The remaining notes are on the crystal's structure and ground state.", "r²SCAN puts Cu's and Ag's filled d levels too high, so such a compound's gap is typically 1 to 2 eV too narrow, and can close."], "structure": {"cell": {"a": 6.218, "c": 3.694}, "sites": [["Ag", "1a", 0, 0, 0], ["Ca", "1b", "1/3", "2/3", 0.398], ["La", "1c", "2/3", "1/3", 0.8902], ["F", "3d", 0.0885, 0.6808, 0.8964], ["F", "3d", 0.3902, 0.0828, 0.3924]], "relaxed_in": "r²SCAN", "starting_structure": "a calculated one, made by putting other elements into a structure from the Materials Project or the Crystallography Open Database and relaxing it with the learned potential PET-OMat"}, "values": {"net_doping_per_cm3": [1e+18, 1e+19, 1e+20, 1e+21], "seebeck_coefficient_microvolt_per_K": {"300 K": [-453, -259, -96, -23], "600 K": [-544, -347, -164, -46], "900 K": [-598, -400, -210, -66]}, "seebeck_coefficient_with_scattering_by_density_of_states_microvolt_per_K": {"300 K": [-401, -211, -63, -4], "600 K": [-491, -295, -118, -9], "900 K": [-542, -345, -157, -17]}, "seebeck_coefficient_by_axis_microvolt_per_K": {"a": {"300 K": [-452, -258, -96, -22], "600 K": [-543, -346, -163, -42], "900 K": [-596, -398, -208, -60]}, "c": {"300 K": [-453, -260, -97, -26], "600 K": [-546, -349, -166, -52], "900 K": [-602, -405, -215, -79]}}, "conductivity_over_relaxation_time_1e18_per_ohm_m_s": {"300 K": [0.037, 0.37, 3.6, 26], "600 K": [0.035, 0.35, 3.4, 26], "900 K": [0.033, 0.33, 3.2, 24]}, "conductivity_over_relaxation_time_by_axis_1e18_per_ohm_m_s": {"a": {"300 K": [0.038, 0.38, 3.6, 26], "600 K": [0.036, 0.36, 3.4, 25], "900 K": [0.034, 0.33, 3.2, 24]}, "c": {"300 K": [0.036, 0.36, 3.4, 27], "600 K": [0.034, 0.34, 3.3, 27], "900 K": [0.033, 0.32, 3.2, 26]}}, "fermi_level_above_the_conduction_band_bottom_eV": {"300 K": [-0.07, -0.01, 0.1, 0.42], "600 K": [-0.2, -0.08, 0.08, 0.41], "900 K": [-0.35, -0.17, 0.04, 0.39]}, "conductivity_mass_in_electron_masses": {"300 K": [0.75, 0.76, 0.79, 1.1], "600 K": [0.8, 0.8, 0.83, 1.1], "900 K": [0.85, 0.85, 0.88, 1.2]}, "seebeck_mass_in_electron_masses": {"300 K": [0.73, 0.73, 0.74, 0.77], "600 K": [0.74, 0.74, 0.75, 0.77], "900 K": [0.75, 0.75, 0.75, 0.76]}, "highest_power_factor_over_relaxation_time_1e10_W_per_m_K2_s": {"300 K": 3.5, "600 K": 9.3, "900 K": 16}, "doping_at_that_power_factor_per_cm3": {"300 K": 5e+19, "600 K": 1e+20, "900 K": 2e+20}, "seebeck_coefficient_at_that_power_factor_microvolt_per_K": {"300 K": -138, "600 K": -140, "900 K": -146}, "gap_of_these_bands_eV": 3.84}, "ground_state": {"method": "r²SCAN", "program": "dft", "energy_above_hull_meV_per_atom": 15, "magnetic_order": "none"}, "notes_on_the_results": {"notes": ["The bands have a gap of 3.84 eV, against a gap of 4.00 eV without spin–orbit coupling. r²SCAN puts empty f bands too low and filled ones too high, so these results would be unreliable if the narrow f bands of La lay near a band edge, which this calculation doesn't tell.", "Within 0.3 eV of their bottom, the conduction bands have minima at Γ (one valley)."]}, "run_times": {"this_property": ["r²SCAN+SOC single point with band energies, 2 runs (9 atoms, 72 k-points): 19 s (bands at 58 k-points) and 20 s (bands at 68 k-points) on 16 vCPUs (Intel Xeon).", "r²SCAN+SOC single point with band energies (9 atoms, 72 k-points, bands at 3 k-points): 20 s on 4 vCPUs (Intel Xeon).", "BoltzTraP2, band interpolation and Boltzmann transport (9 atoms, 12 bands, 89 irreducible k-points): 6 s on 4 vCPUs (AMD EPYC).", "BoltzTraP2, band interpolation and search for valleys (9 atoms, 12 bands, 89 irreducible k-points): 2 s on 4 vCPUs (AMD EPYC).", "Together these used 12 vCPU-minutes."]}}